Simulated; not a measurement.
{"formula": "Zr4GeN2", "space_group": "Cmcm", "property": "surface energy and work function", "of": {"face": "(1 0 0)", "termination": "Zr4GeN2, with Zr4GeN2 at 1.73 Å beneath it as cut"}, "method": {"name": "r²SCAN on a slab", "program": "dft", "known_error": "In our r²SCAN tests, work functions were 0.2 eV too low on average and up to 0.7 (37 faces of 16 crystals), and five elements' mean surface energies within 21% of measurement; compounds' are untested."}, "notes": ["The surface stress is rough: in our test on one face of a metal, it went from 0.8 to 1.9 N/m with the mesh and the thickness.", "The slab is bare and stoichiometric. A learned potential (PET-OMat) chose its cut and starting positions, from which r²SCAN relaxed it. A reconstruction may have been missed, and no other thickness was tried."], "structure": {"cell": {"a": 3.462, "b": 10.982, "c": 11.467}, "sites": [["Zr", "4a", 0, 0, 0], ["Zr", "4c", 0, 0.4246, 0.25], ["Zr", "8f", 0, 0.2638, 0.606], ["Ge", "4c", 0, 0.1101, 0.25], ["N", "8f", 0, 0.3671, 0.0628]], "relaxed_in": "r²SCAN", "starting_structure": "a calculated one from the Alexandria database", "slab": {"atoms": 84, "thickness_A": 10.4, "surface_cell": {"a": 10.98, "b": 11.47, "gamma": 90.0}}}, "values": {"surface_energy_J_per_m2": 2.08, "work_function_eV": 3.42, "tensile_surface_stress_averaged_over_directions_N_per_m": 1.6, "outer_atoms_move_out_from_slab_middle_A": {"Zr": {"least": -0.3, "greatest": 0.05}, "Ge": 0.2, "N": -0.27}}, "ground_state": {"method": "r²SCAN", "program": "dft", "energy_above_hull_meV_per_atom": 71, "magnetic_order": "none"}, "notes_on_the_results": {"notes": ["The cut breaks 34.9 Zr–Zr (3.00 to 3.46 Å), 12.7 Zr–N (2.30 to 2.38 Å) and 9.5 Zr–Ge (2.67 to 2.76 Å) bonds per nm², for the two new faces together."]}, "run_times": {"this_property": ["The learned potential PET-OMat, first guess at the structure, which DFT may not use (14 atoms): 13 s on 4 vCPUs (AMD EPYC).", "The learned potential PET-OMat, screening and relaxations of candidate slabs, 3 runs (at most 112 atoms): from 32 s (1 face) to 5.3 min (14 faces) on 16 vCPUs, summing to 6.4 min.", "r²SCAN relaxation in a fixed cell, 4 runs (cell with vacuum, 6 steps): from 30 s (14 atoms, 121 k-points) to 2.0 min (70 atoms, 20 k-points) on 16 vCPUs, summing to 5.1 min.", "r²SCAN single point, 7 runs: from 30 s (14 atoms, 256 k-points, cell with vacuum) to 61 s (14 atoms, 950 k-points) on 16 vCPUs, summing to 5.8 min.", "r²SCAN single point (14 atoms, 1,040 k-points): 99 s on 4 vCPUs (Intel Xeon 6975P-C).", "Together these used 4.7 vCPU-hours.", "These runs were for 4 cuts of its faces together."]}}